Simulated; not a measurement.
{"formula": "RuGa2", "space_group": "Fddd", "property": "point defect", "of": {"defect": "Sn on Ga's site"}, "method": {"name": "r²SCAN supercell at one k-point, searched from several starting structures in PBEsol, corrected for its size, and set against HSE06's band edges", "program": "VASP 6.6.1, with our DFT code for the band edges and the permittivity, and pydefect 0.10.1 for the correction", "known_error": "Twenty donors' levels were 0.15 eV from measured ones on average, but the seven deeper than 0.1 eV were 0.4 off and the worst 1.4; formation energies were 0.5 eV off for Schottky and Frenkel pairs, nearly all in halides, and a like calculation of neutral oxygen vacancies was 0.8 eV off."}, "notes": ["Charges from +1 to −1 were calculated, in a supercell of 48 atoms whose images lie 9.5 Å apart. There, at one mean-value k-point, away from Γ, VASP relaxed eight defect structures with PBEsol, and then, with r²SCAN, the best at each charge that the defect held. A relaxation stops, often at its first step in the second functional, once it is predicted to gain under 4 meV more in the first or 8 meV in the second, and that gain is counted. One that runs out of steps may have up to 50 meV left. The size correction (after Kumagai and Oba) uses a static permittivity of 39 to 95 by axis.", "Only the nearest neighbours are listed, so longer bonds may be left out.", "The remaining notes are on the crystal's structure and ground state.", "In an intermetallic compound, boride, carbide or silicide of a transition metal, the gap in r²SCAN can be too wide as well as too narrow."], "caution": "Some of these results are doubtful; see the notes after them.", "values": {"host_band_gap_eV": 0.58, "stable_charges": [1, 0], "transition_levels": [{"charges": "+1/0", "above_valence_band_eV": 0.58, "below_conduction_band_eV": 0.01, "kind": "shallow donor"}], "formation_energy_with_fermi_level_at_valence_band_top_eV": {"+1": 0.78, "0": 1.35}, "formation_energy_with_fermi_level_in_mid_gap_eV": 1.07, "growth_for_these_energies": {"favours_the_defect": "most", "chemical_potentials_from_elements_at_0_K_eV": {"Sn": -0.21, "Ga": -0.63}, "in_equilibrium_with": ["solid Ru₃Sn₇ from the Materials Project", "solid Ru₂Sn₃ from the Materials Project"]}}, "structure": {"origin_choice": 2, "cell": {"a": 4.726, "b": 8.186, "c": 8.682}, "sites": [["Ru", "8a", 0.125, 0.125, 0.125], ["Ga", "16f", 0.125, 0.4556, 0.125]], "relaxed_in": "r²SCAN", "starting_structure": "a calculated one from the Materials Project"}, "ground_state": {"method": "r²SCAN", "program": "our DFT code", "energy_above_hull_meV_per_atom": 0, "magnetic_order": "none"}, "notes_on_the_results": {"notes": ["Aligned by the mean electrostatic potential, HSE06's valence-band top lies 0.12 eV below r²SCAN's, and its conduction-band bottom 0.19 eV above r²SCAN's, whose gap is 0.28 eV with the supercell's settings. Unless it is said below, a deep level stays put while those edges move, so its depth changes by that edge's shift.", "The level (+1/0) is shallow: no deeper state of its electron was found by a search that began in PBEsol, and a hydrogen-like model with a calculated band mass of 2.3 free-electron masses binds it by under 0.01 eV.", "At a charge of +1, it has 5 Ru at 2.61 to 2.76 Å and 5 Ga at 2.68 to 2.86 Å, where Ga had 5 Ru at 2.56 to 2.74 Å and 5 Ga at 2.58 to 2.77 Å.", "This method can miss carriers that trap themselves on low-spin Co in its oxides, so it may miss one on Ru here, and a shallow level may in truth be deep. At a charge of −1 the extra electrons spread widely from each of the search's usual starting structures that settled in PBEsol, whose conduction band lies too low. So four distorted starting structures were relaxed again at a k-point where that band lies 0.18 eV higher. None gave a settled structure with those electrons localised in the gap. A DX centre isn't ruled out."]}, "run_times": {"this_property": ["Our DFT code, r²SCAN single point (6 atoms, 5×5×5 k-mesh): 5 s on 4 vCPUs (AMD EPYC).", "Our DFT code, HSE06 single point with band energies (6 atoms, 6×6×6 k-mesh, bands at 5 k-points): 66 s on 16 vCPUs (AMD EPYC).", "Our DFT code, r²SCAN single point with band energies (6 atoms, 6×6×6 k-mesh, bands at 4 k-points): 6 s on 4 vCPUs (AMD EPYC).", "Our DFT code, r²SCAN DFPT Γ-point phonons, permittivity and Born charges with their ground state (6 atoms, 256 k-points, 11×11×11 k-mesh for the density and further k-points of its own for the field's response): 62 s on 16 vCPUs (AMD EPYC).", "pydefect, finite-size charge corrections, 7 runs: 2 to 3 s each on 4 vCPUs (AMD EPYC), summing to 20 s.", "Its runs, timed or not, include those on the perfect crystal, and any on an element, but not those behind its hull of competing phases."]}}